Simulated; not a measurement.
{"formula": "Bi3MoO7", "space_group": "C2", "property": "phonon spectrum", "method": {"name": "harmonic phonons by finite displacements in r²SCAN+U", "program": "Our DFT code for the forces and phonopy 4.13 for the dynamical matrices, with our own scripts for the force constants, their interpolation and the sums", "known_error": "In our tests of r²SCAN, 11 of 136 crystals with a measured structure had an imaginary mode, and in 7 crystals whose lowest mode was at 20i to 73i cm⁻¹, VASP's lay within 9 cm⁻¹ of it. Those tests had phonopy's usual interpolation, and not this one, which hasn't been tested against measurement. It's least sure for the softest sound waves, which it can make too stiff or too soft, above all in layers, chains or molecules."}, "notes": ["The force constants are from frozen waves at 6 distinct wavevectors, on a superlattice that is at least 13 Å across.", "The LO–TO splitting is from Born charges and ε∞ found by perturbation theory in our DFT code with PBEsol+U, on the crystal as relaxed in PBEsol+U, with a U of 4.38 eV on Mo, so the longitudinal modes and the highest frequency are less sure than the rest.", "The optical frequencies at Γ are without the shift of the longitudinal modes.", "The zone's boundary is listed only where a wave doubles the cell.", "A negative frequency is an imaginary one.", "Wavevectors q are in the reciprocal axes of the conventional cell. After ≡ comes the shortest equivalent one.", "The vibrations are calculated without spin–orbit coupling, which can shift them with such heavy atoms.", "The remaining notes are on the crystal's structure and ground state.", "The gap in r²SCAN+U may be too narrow, but a U on Mo or W can also open a gap in a crystal that is really a metal.", "r²SCAN+U can choose the wrong magnetic order, or give one to a crystal that really has none.", "A U can give moments to a compound with one d electron that really has none, as it does the metal SrVO₃, and VO₂, whose ions really pair.", "With a U, an order of the d orbitals can distort a crystal far more than it really does."], "caution": "Some of these results are doubtful; see the notes after them.", "structure": {"cell": {"a": 7.772, "b": 11.032, "c": 7.622, "beta": 90.99}, "sites": [["Bi", "4c", 0.0493, 0, 0.2486], ["Bi", "4c", 0.2315, 0.2634, 0.0232], ["Bi", "4c", 0.2387, 0.7425, 0.4916], ["Mo", "4c", 0.0058, 0.492, 0.2511], ["O", "2a", 0, 0.1528, 0], ["O", "2a", 0, 0.4195, 0], ["O", "2a", 0, 0.8916, 0], ["O", "2b", 0, 0.1604, 0.5], ["O", "2b", 0, 0.5274, 0.5], ["O", "2b", 0, 0.8765, 0.5], ["O", "4c", 0.1532, 0.6078, 0.1944], ["O", "4c", 0.1654, 0.354, 0.2905], ["O", "4c", 0.2035, 0.6088, 0.7796], ["O", "4c", 0.2082, 0.377, 0.7212]], "relaxed_in": "r²SCAN+U (U = 2.7 eV on Mo)", "starting_structure": "a calculated one from the Alexandria database"}, "values": {"has_imaginary_modes": true, "most_imaginary_frequency_cm-1": -78, "most_imaginary_at": "q = (1, 0, 0) ≡ (0, 1, 0)", "highest_frequency_cm-1": 797, "optical_frequencies_at_gamma_cm-1": [-67, -27, 53, 62, 62, 68, 72, 78, 81, 84, 84, 99, 112, 116, 123, 130, 142, 143, 147, 154, 159, 166, 181, 182, 187, 189, 199, 216, 216, 222, 242, 254, 261, 266, 268, 272, 291, 294, 325, 329, 334, 346, 352, 356, 362, 378, 399, 402, 404, 413, 447, 475, 481, 483, 490, 511, 521, 541, 604, 604, 703, 769, 774], "highest_longitudinal_frequency_at_gamma_cm-1": 796, "frequencies_at_zone_boundary_cm-1": {"q = (1, 0, 0) ≡ (0, 1, 0)": [-78, 28, 40, 48, 53, 59, 64, 67, 67, 74, 74, 82, 89, 102, 103, 107, 115, 120, 132, 135, 141, 152, 152, 158, 159, 166, 169, 183, 196, 205, 213, 233, 235, 240, 247, 252, 268, 279, 281, 285, 293, 325, 326, 327, 344, 360, 372, 377, 388, 401, 419, 419, 442, 446, 482, 488, 492, 498, 512, 522, 568, 591, 653, 706, 774, 797], "q = (1/2, 1/2, 0)": [-55, 19, 39, 42, 52, 58, 62, 64, 68, 76, 80, 88, 89, 96, 102, 110, 113, 123, 128, 137, 146, 150, 160, 163, 165, 171, 184, 187, 193, 203, 216, 225, 229, 240, 244, 252, 264, 271, 281, 298, 308, 319, 325, 339, 350, 359, 362, 377, 379, 407, 412, 413, 440, 459, 478, 482, 494, 497, 517, 538, 555, 602, 640, 709, 772, 796], "q = (1/2, 1/2, 1/2)": [32, 47, 49, 52, 56, 58, 66, 72, 73, 80, 83, 91, 93, 101, 107, 114, 121, 125, 136, 141, 146, 151, 157, 161, 167, 169, 187, 191, 199, 207, 214, 219, 223, 233, 251, 255, 267, 269, 283, 288, 298, 315, 320, 329, 347, 354, 368, 380, 387, 397, 414, 423, 431, 463, 473, 487, 490, 519, 524, 534, 563, 601, 646, 701, 771, 791], "q = (1, 0, 1/2) ≡ (0, 1, 1/2)": [33, 46, 53, 57, 59, 64, 65, 71, 74, 74, 80, 87, 89, 99, 106, 106, 117, 122, 128, 142, 143, 146, 155, 163, 163, 172, 180, 187, 190, 194, 198, 224, 224, 230, 241, 257, 265, 280, 282, 296, 309, 314, 326, 327, 342, 357, 374, 376, 386, 405, 411, 419, 444, 450, 470, 473, 500, 502, 529, 543, 558, 591, 666, 696, 778, 781], "q = (0, 0, 1/2)": [39, 44, 48, 49, 55, 66, 68, 72, 78, 82, 86, 89, 96, 97, 103, 107, 107, 128, 137, 137, 148, 151, 161, 165, 171, 172, 190, 194, 199, 206, 210, 225, 230, 250, 253, 254, 265, 272, 285, 292, 302, 310, 332, 335, 339, 359, 366, 372, 379, 388, 398, 418, 450, 464, 479, 483, 492, 496, 521, 535, 568, 599, 619, 714, 762, 790]}, "dispersion_cm-1": {"(ζ, 0, 0)": {"ζ = 0": [-64, -27, 0, 0, 0, 53, 62, 62, 68, 72, 78, 84, 84, 89, 99, 112, 117, 123, 130, 142, 143, 147, 154, 159, 167, 181, 187, 189, 199, 214, 216, 222, 236, 242, 255, 261, 267, 270, 272, 291, 306, 325, 333, 344, 352, 356, 362, 378, 381, 399, 402, 413, 420, 462, 480, 481, 490, 494, 511, 538, 567, 604, 627, 711, 774, 788], "ζ = 1/2*": [-52, 23, 39, 43, 53, 56, 63, 66, 70, 75, 82, 87, 89, 96, 105, 112, 118, 125, 130, 132, 147, 153, 162, 163, 166, 180, 181, 186, 194, 206, 219, 225, 234, 236, 245, 259, 263, 268, 279, 303, 307, 316, 326, 331, 347, 361, 370, 374, 379, 394, 414, 416, 439, 455, 478, 481, 495, 500, 513, 537, 566, 597, 637, 709, 780, 786], "ζ = 1": [-78, 28, 40, 48, 53, 59, 64, 67, 67, 74, 74, 82, 89, 102, 103, 107, 115, 120, 132, 135, 141, 152, 152, 158, 159, 166, 169, 183, 196, 205, 213, 233, 235, 240, 247, 252, 268, 279, 281, 285, 293, 325, 326, 327, 344, 360, 372, 377, 388, 401, 419, 419, 442, 446, 482, 488, 492, 498, 512, 522, 568, 591, 653, 706, 774, 797]}, "(0, ζ, 0)": {"ζ = 0": [-67, -27, 0, 0, 0, 53, 62, 62, 69, 72, 78, 81, 84, 86, 99, 116, 119, 126, 130, 143, 146, 149, 154, 160, 166, 181, 182, 189, 199, 213, 216, 220, 236, 254, 258, 266, 268, 272, 281, 294, 298, 329, 333, 334, 346, 353, 362, 371, 397, 402, 402, 404, 447, 471, 475, 481, 483, 493, 511, 521, 541, 604, 655, 703, 769, 796], "ζ = 1/2*": [-75, 14, 31, 43, 56, 56, 62, 62, 70, 73, 79, 83, 90, 96, 104, 104, 112, 119, 127, 142, 149, 152, 159, 161, 169, 172, 177, 193, 194, 207, 216, 223, 237, 242, 254, 259, 266, 267, 289, 295, 304, 305, 328, 334, 344, 356, 369, 374, 391, 399, 412, 413, 443, 458, 481, 485, 488, 494, 513, 524, 552, 599, 654, 704, 772, 797], "ζ = 1": [-78, 28, 40, 48, 53, 59, 64, 67, 67, 74, 74, 82, 89, 102, 103, 107, 115, 120, 132, 135, 141, 152, 152, 158, 159, 166, 169, 183, 196, 205, 213, 233, 235, 240, 247, 252, 268, 279, 281, 285, 293, 325, 326, 327, 344, 360, 372, 377, 388, 401, 419, 419, 442, 446, 482, 488, 492, 498, 512, 522, 568, 591, 653, 706, 774, 797]}, "(0, 0, ζ)": {"ζ = 0": [-67, 0, 0, 0, 38, 53, 62, 62, 68, 73, 78, 81, 84, 84, 100, 112, 120, 123, 142, 143, 147, 153, 154, 159, 167, 182, 187, 189, 192, 201, 216, 222, 225, 242, 256, 261, 267, 272, 291, 292, 311, 325, 329, 345, 352, 356, 357, 376, 378, 399, 404, 413, 445, 455, 477, 481, 490, 498, 511, 540, 558, 604, 608, 717, 774, 774], "ζ = 1/4*": [-23, 25, 28, 48, 51, 59, 62, 66, 70, 75, 80, 85, 86, 98, 106, 110, 115, 117, 140, 142, 143, 153, 159, 167, 168, 179, 187, 191, 197, 203, 207, 222, 238, 242, 249, 258, 269, 275, 285, 291, 308, 315, 330, 342, 346, 355, 367, 373, 378, 393, 401, 415, 448, 460, 477, 482, 490, 498, 515, 538, 563, 601, 613, 715, 765, 785], "ζ = 1/2": [39, 44, 48, 49, 55, 66, 68, 72, 78, 82, 86, 89, 96, 97, 103, 107, 107, 128, 137, 137, 148, 151, 161, 165, 171, 172, 190, 194, 199, 206, 210, 225, 230, 250, 253, 254, 265, 272, 285, 292, 302, 310, 332, 335, 339, 359, 366, 372, 379, 388, 398, 418, 450, 464, 479, 483, 492, 496, 521, 535, 568, 599, 619, 714, 762, 790]}}, "density_of_states": {"bin_width_cm-1": 40, "percent_of_modes": [2, 13, 10, 9, 9, 7, 7, 6, 5, 6, 4, 4, 5, 3, 2, 1, 1, 2, 0, 3], "percent_imaginary": 0.8}, "mean_frequency_cm-1": null, "zero_point_energy_meV_per_atom": null, "vibrational_entropy_J_per_K_mol_atoms": null, "isochoric_heat_capacity_J_per_K_mol_atoms": null}, "ground_state": {"method": "r²SCAN+U", "program": "our DFT code", "energy_above_hull_meV_per_atom": 31, "magnetic_order": "antiferromagnetic"}, "notes_on_the_results": {"notes": ["For the interpolation, each force constant, apart from the dipoles' part, which is summed by Ewald's method, is shared among its pair's periodic images, with weights that fall as the seventh power of their distance, and the shares are then adjusted to meet Born and Huang's conditions of rotational invariance and zero stress. That leaves the modes at the superlattice's own wavevectors as they were calculated.", "There are imaginary modes at 3 of the 6 wavevectors that were calculated. The lowest calculated mode is 78i cm⁻¹ at the zone-boundary point q = (1, 0, 0) ≡ (0, 1, 0). It has 66% of its kinetic energy on O and 30% on Bi. O moves furthest. So the crystal would distort at 0 K, unless zero-point motion prevents it. Heat can make such a structure stable, which harmonic phonons can't show.", "The sums over the modes don't count as values, since they need every mode to be real. With every imaginary mode, which is 0.8% of all, taken as a real one of the same size, the sums over the zone give a mean frequency of 276 cm⁻¹, a zero-point energy of 51.3 meV per atom, and at 298 K an entropy of 27.1 and a heat capacity of 20.8 J/(K·mol of atoms). The lowest gap in the spectrum runs from 666 to 696 cm⁻¹.", "The forces are those of its calculated antiferromagnetic order at 0 K.", "Its d or f orbitals are ordered, and how its modes split depends on which of their states the search found.", "The dispersion's lines are in the reciprocal axes of the conventional cell, and run from Γ up to the wave that doubles the primitive cell. A point with * is interpolated, which is least sure for the lowest branches, and can make a real mode imaginary, or an imaginary one real. At ζ = 0 the longitudinal modes have their shift for that direction.", "The remaining notes are on the crystal's structure and ground state.", "The crystal's relaxation began in space group C222_1 with 22 atoms in the primitive cell, and didn't keep that symmetry.", "Started from a learned potential's guess instead, DFT relaxes the crystal into another form, with space group P1 and 14.87 Å³ per atom, which is 3 meV per atom lower."]}, "run_times": {"this_property": ["Our DFT code, r²SCAN+U single point, 307 runs (spin-polarised): from 45 s (44 atoms, 32 k-points) to 11 min (88 atoms, 16 k-points) on 16 vCPUs, summing to 19 h.", "Our DFT code, PBEsol+U single point, 3 runs (44 atoms, spin-polarised): from 9 s (18 k-points) to 82 s (75 k-points) on 16 vCPUs, summing to 2.1 min.", "Our DFT code, PBEsol+U search for the lowest filling of the orbitals (44 atoms, 9 k-points, spin-polarised, light settings): 1.9 min on 16 vCPUs (Intel Xeon).", "Our DFT code, PBEsol+U relaxation (44 atoms, 18 k-points, spin-polarised, 9 steps): 58 s on 16 vCPUs (Intel Xeon).", "Our DFT code, PBEsol+U single point with band energies, 2 runs (44 atoms, 75 k-points, spin-polarised): 1.7 min (bands at 44 k-points) and 3.2 min (bands at 55 k-points) on 16 vCPUs (Intel Xeon).", "Our DFT code, PBEsol+U DFPT permittivity and Born charges with their ground state (44 atoms, 32 k-points, further k-points of its own for the field's response, spin-polarised): 6.0 min on 16 vCPUs (Intel Xeon).", "phonopy, phonon spectrum and thermal properties from given force constants (22 atoms): 15 s on 4 vCPUs (Intel Xeon).", "phonopy, phonon spectrum and thermal properties from given force constants (22 atoms): 61 s on 1 vCPU (Intel Xeon).", "phonopy, phonon density of states from given force constants (22 atoms): 16 s on 1 vCPU (Intel Xeon).", "phonopy, phonon dispersion from given force constants (22 atoms): 1 s on 1 vCPU (Intel Xeon).", "Together these used 308 vCPU-hours."]}}